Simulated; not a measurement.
{"formula": "Li2ScO2F", "space_group": "Pmmn", "property": "band gap", "method": {"name": "HSE06, without phonons or spin–orbit coupling, but for the values that name the coupling", "program": "dft"}, "notes": ["Coordinates of k are in the reciprocal axes of the conventional cell."], "values": {"band_gap_eV": 6.19, "gap_type": "direct", "valence_top_at": "Γ", "conduction_bottom_at": "Γ", "least_direct_gap_eV": 6.19, "band_gap_with_spin_orbit_eV": 6.18}, "structure": {"origin_choice": 2, "cell": {"a": 3.065, "b": 4.119, "c": 9.089}, "sites": [["Li", "2a", 0.25, 0.25, 0.0814], ["Li", "2a", 0.25, 0.25, 0.7831], ["Sc", "2a", 0.25, 0.25, 0.3951], ["O", "2b", 0.25, 0.75, 0.433], ["O", "2b", 0.25, 0.75, 0.7532], ["F", "2b", 0.25, 0.75, 0.0778]], "relaxed_in": "r²SCAN", "starting_structure": "a calculated one, made by putting other elements into a structure from the Materials Project or the Crystallography Open Database and relaxing it with the learned potential PET-OMat"}, "ground_state": {"method": "r²SCAN", "program": "dft", "energy_above_hull_meV_per_atom": 35, "band_gap_eV": 4.95, "magnetic_order": "none"}, "notes_on_the_results": {"notes": ["The valence bands are as high at the zone-boundary point k = (0, 0, 0.5), to within 0.01 eV.", "The gap with spin–orbit coupling is HSE06's, less the 0.01 eV that the coupling takes from the gap in r²SCAN on this structure."], "on_the_method": {"known_error": "In our tests on 19 crystals other than halides to which it gave over 6 eV, HSE06 missed the measured gap, mostly an edge of absorption, by 0.65 eV on average, and was usually too narrow."}}, "run_times": {"this_property": ["HSE06 single point with band energies (12 atoms, 64 k-points, bands at 2 k-points): 19 s on 16 vCPUs (Intel Xeon).", "r²SCAN+SOC single point with band energies (12 atoms, 80 k-points, with a search for the band edges over many further k-points): 7 s on 16 vCPUs (Intel Xeon).", "Together these used 6.9 vCPU-minutes.", "Of these, the runs added for a study of the band edges with spin–orbit coupling (methods run: r²SCAN+SOC) used 1.9 vCPU-minutes.", "A calculation may also rest on runs that weren't added for it."]}}